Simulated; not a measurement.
{"material": "amorphous Ge₃₅Sb₂₁Se₄₄", "nominal_atomic_percent": {"Ge": 35.0, "Sb": 21.0, "Se": 44.0}, "how_its_cells_were_made": "A learned potential (a NEP) cooled 6 melts of about 100 atoms (starting temperature 1200 K) at 0.7 K/ps, under 0.3 GPa, and another, PET-MAD, annealed them. VASP, in r²SCAN+rVV10 without spin, then relaxed each glass's atoms and volume at 0 K. The melts were cooled under a load, which was chosen to bring six trial glasses near their measured densities. So fast a quench leaves more disorder than a real glass has, and the composition may really crystallise or unmix.", "cell": "Number 4 of 6. One cell's values scatter about the glass's.", "atoms_in_the_cell": {"Ge": 36, "Sb": 22, "Se": 45}, "structure": {"method": "A learned potential's quench, last relaxed in r²SCAN+rVV10 by our DFT code.", "cubic_cell_side_angstrom": 14.359, "positions_angstrom": {"Ge": [[1.38, 9.04, 12.84], [12.39, 13.54, 5.76], [5.37, 8.77, 5.34], [3.32, 7.09, 2.03], [5.1, 5.98, 7.66], [2.92, 10.25, 0.18], [7.62, 5.99, 0.91], [12.2, 11.11, 6.39], [11.59, 13.65, 9.52], [4.51, 13.32, 8.68], [10.54, 11.26, 0.34], [8.65, 11.48, 2.06], [13.59, 13.87, 11.01], [11.66, 5.63, 12.73], [8.1, 0.68, 8.69], [9.59, 11.93, 4.35], [0.15, 0.32, 5.24], [14.27, 8.07, 7.99], [9.28, 2.94, 14.04], [7.14, 10.77, 7.78], [10.48, 6.26, 8.27], [6.22, 13.06, 5.27], [3.22, 0.81, 7.42], [2.37, 3.48, 1.18], [6.13, 4.98, 11.91], [3.43, 0.28, 4.05], [12.47, 6.2, 5.38], [6.88, 7.55, 12.06], [3.14, 6.14, 4.42], [5.49, 13.08, 1.43], [5.83, 2.35, 0.7], [11.53, 6.54, 1.55], [11.03, 1.99, 12.51], [7.99, 6.76, 8.71], [2.94, 4.08, 9.62], [7.31, 10.53, 10.43]], "Sb": [[13.33, 0.94, 13.34], [10.61, 11.28, 8.6], [14.21, 11.05, 1.96], [11.47, 8.88, 13.71], [0.51, 3.45, 4.03], [2.18, 8.5, 9.41], [6.69, 3.19, 8.29], [12.12, 10.39, 11.22], [2.38, 6.45, 13.01], [8.74, 12.79, 6.86], [12.38, 7.57, 9.81], [0.35, 11.56, 11.78], [1.5, 11.31, 9.13], [0.83, 3.04, 12.69], [9.63, 0.24, 11.03], [10.56, 3.67, 7.51], [2.45, 0.84, 11.74], [9.7, 11.9, 12.18], [6.62, 9.67, 1.58], [9.43, 3.05, 2.4], [0.22, 3.76, 10.0], [5.39, 11.26, 13.87]], "Se": [[13.23, 6.96, 3.31], [0.5, 2.37, 6.38], [4.96, 11.61, 6.9], [5.33, 9.21, 11.33], [7.3, 1.82, 13.28], [12.35, 4.46, 0.46], [9.42, 5.69, 2.72], [4.5, 4.2, 0.17], [3.15, 3.7, 3.68], [1.71, 12.34, 0.72], [0.29, 1.07, 2.97], [8.15, 8.31, 14.26], [11.49, 3.78, 11.05], [7.94, 4.56, 10.15], [10.78, 7.54, 6.29], [4.46, 12.36, 3.49], [5.55, 6.24, 5.04], [8.76, 8.3, 10.64], [6.49, 13.67, 9.95], [1.39, 5.85, 1.07], [11.29, 10.25, 4.38], [0.1, 6.04, 6.71], [5.25, 0.96, 5.84], [12.51, 12.54, 0.64], [4.24, 5.95, 10.46], [3.3, 4.28, 7.28], [13.96, 8.87, 0.29], [0.87, 0.67, 9.63], [3.65, 8.06, 7.24], [14.23, 6.21, 11.12], [2.65, 9.39, 2.43], [3.6, 12.05, 10.49], [4.48, 7.52, 14.28], [10.94, 13.96, 3.94], [4.24, 2.17, 10.42], [7.77, 13.7, 1.78], [11.65, 3.96, 5.17], [4.18, 0.65, 0.87], [8.23, 4.04, 6.4], [2.06, 13.34, 5.86], [7.63, 8.93, 6.29], [11.87, 0.65, 7.58], [6.89, 2.81, 2.79], [9.01, 5.21, 13.31], [14.28, 9.98, 6.5]]}}, "density": {"method": "The volume that VASP's r²SCAN+rVV10 gave after the learned potential's quench.", "known_error": "It was about 4% under the measured density in 32 chalcogenide glasses and films.", "g_per_cm3": 4.96}, "thermal_conductivity": {"method": "Calculated by the harmonic theory of Allen and Feldman, in r²SCAN+rVV10 without spin, by our plane-wave PAW DFT code. That relaxed the cell's atoms again at its volume, to 0.003 eV/Å, and found its force constants by perturbation theory, at 300 eV and Γ. They were interpolated to 4×4×4 wavevectors. The long-ranged forces of the Born charges are left out in this cell, where the filled and empty levels at that k-point, which may be a defect's, lie within 0.5 eV, and the levels there are smeared by 0.05 eV. A mode's diffusivity sums its couplings to the others by the heat flux, and we gave that sum's delta function a Gaussian's standard deviation of 0.37 meV, which is four spacings of the lower half of the modes. The modes have Bose–Einstein statistics, and the structure is frozen at every temperature. Anharmonicity, the long free paths of sound waves, any electrons' heat and a film's interfaces are left out.", "known_error": "It usually reads low, and it failed its check on changes. For about 35 chalcogenide glasses and films at room temperature, it gave a median of about 0.75 of the measured value, and 0.6 to 1.15 for eight in ten. Most bulk selenides read about 0.7, as did Ge₂Sb₂Te₅, the best-measured film, while one laboratory's films and two Te-rich glasses mostly read high. It followed the changes among bulk Ge–Ga–Se glasses, but among like tellurides it did worse than assuming none. Other temperatures are unchecked, and many such glasses soften or crystallise below 600 K.", "cautions": ["Some of these results are doubtful; see the notes after them."], "at_300_k_w_per_m_k": 0.167, "along_x_y_and_z_at_300_k_w_per_m_k": [0.185, 0.171, 0.146], "by_temperature_w_per_m_k": {"100 K": 0.154, "150 K": 0.162, "200 K": 0.165, "250 K": 0.166, "300 K": 0.167, "400 K": 0.168, "500 K": 0.169, "600 K": 0.169}, "notes_on_the_results": {"cautions": ["In this cell, some interpolated modes away from Γ are imaginary, and are left out."]}}, "run_times": ["r²SCAN+rVV10 relaxation, perturbation theory and Allen–Feldman sums in our DFT code (103 atoms): 991 s on 16 vCPUs (AMD EPYC)."]}